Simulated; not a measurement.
{"formula": "VO2F", "space_group": "Cc", "property": "band gap", "method": {"name": "HSE06, without phonons or spin–orbit coupling, but for the values that name the coupling", "program": "dft", "known_error": "In our tests on 25 oxides of early transition metals to which it gave 2 to 4 eV, HSE06 missed the measured gap, mostly an edge of absorption, by 0.4 eV on average, and was usually too wide."}, "notes": ["Coordinates of k are in the reciprocal axes of the conventional cell."], "caution": "The crystal's structure or ground state is in some doubt; see the notes after the results.", "values": {"band_gap_eV": 3.18, "gap_type": "indirect", "valence_top_at": "Γ", "conduction_bottom_at": "zone-boundary point k = (1, 0, 0)", "least_direct_gap_eV": 3.23, "least_direct_gap_at": "Γ", "band_gap_with_spin_orbit_eV": 3.17}, "structure": {"cell": {"a": 9.331, "b": 5.043, "c": 12.447, "beta": 90.13}, "sites": [["V", "4a", 0, 0.0081, 0], ["V", "4a", 0.1642, 0.4664, 0.1645], ["V", "4a", 0.3308, 0.0424, 0.8391], ["O", "4a", 0.0285, 0.4081, 0.2387], ["O", "4a", 0.1291, 0.2969, 0.0522], ["O", "4a", 0.2018, 0.0687, 0.4131], ["O", "4a", 0.2615, 0.2919, 0.7718], ["O", "4a", 0.3683, 0.4076, 0.5743], ["O", "4a", 0.437, 0.2289, 0.9377], ["F", "4a", 0.1006, 0.1976, 0.6091], ["F", "4a", 0.2961, 0.2125, 0.2195], ["F", "4a", 0.4641, 0.2763, 0.3829]], "relaxed_in": "r²SCAN", "starting_structure": "a calculated one from the Materials Project"}, "ground_state": {"method": "r²SCAN", "program": "dft", "energy_above_hull_meV_per_atom": 33, "band_gap_eV": 2.01, "magnetic_order": "none"}, "notes_on_the_results": {"notes": ["The gap with spin–orbit coupling is HSE06's, less the 0.01 eV that the coupling takes from the gap in r²SCAN on this structure.", "The remaining notes are on the crystal's structure and ground state.", "The crystal's relaxation moved far from the starting structure.", "Another structure of this formula, one from the Materials Project in space group Cc too but with its atoms arranged differently, lies 29 meV per atom below the crystal."]}, "run_times": {"this_property": ["HSE06 single point with band energies (24 atoms, 30 k-points, bands at 4 k-points): 47 s on 16 vCPUs (Intel Xeon).", "r²SCAN+SOC single point with band energies (24 atoms, 30 k-points, with a search for the band edges over many further k-points): 1.8 min on 16 vCPUs (Intel Xeon).", "Together these used 42 vCPU-minutes.", "Of these, the runs added for a study of the band edges with spin–orbit coupling (methods run: r²SCAN+SOC) used 29 vCPU-minutes.", "A calculation may also rest on runs that weren't added for it."]}}